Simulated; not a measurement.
{"material": "amorphous SiO₂/largely crystalline HfO₂ with an oxide layer of 75% Ca and 25% V", "family": "dipole layers between amorphous silica and largely crystalline hafnia", "design": {"dopant": "Ca", "codopant": "V", "share": 25}, "added_cations_1e14_per_cm2": {"Ca": 5.44, "V": 1.81}, "method": "Learned potentials made this structure. NEP89 quenched the two films, and PET-MAD relaxed them, and then, with every mass set to 25 u, melted the middle of the stack at 5000 K, held it at 3200 K for 4.5 ps, cooled it to 1400 K in 9 ps and then to 100 K, and relaxed it. r²SCAN at 500 eV (PAW, Γ point, dipole correction) then relaxed it for up to 12 steps, towards 0.12 eV/Å. Atoms tagged 0 stayed where the potentials put them, and those tagged 2 moved as one body. The undoped stacks' and crystalline oxides' values were calculated beforehand in the DFT code, with the same PAW files. A threshold shift is the vacuum step of a blank, which is the same stack with a layer of HfO₂, less this stack's.", "check_against_measurements": "This method missed its check: for six elements, differences between mean shifts were 0.32 V off, where 0.25 was allowed and predicting no change gives 0.44. That supports a large change's direction, and not its size. The other quantities are unchecked. No measured shift was compared for Ca. No measured shift was compared for V.", "limits": "There is no silicon channel, gate metal or fixed charge, and the layer was put at the interface by hand. The potentials have no explicit long-range electrostatics. PET-MAD's energies favour large dipoles more than r²SCAN's do, so it probably exaggerates differences between layers. The slab's free faces can set its gap. The melt's height is fixed by an assumed volume for each oxide, which the added thickness mostly repeats.", "note": "This is one small glass. Its step scatters from glass to glass by 0.6 to 1.2 V, depending on the layer, so only the mean of many is a prediction. A state's shares are as the DFT code divides it among the atoms, and another division would give other shares.", "zero_of_the_shifts": "The blank only adds HfO₂ to HfO₂, which should shift nothing, yet its vacuum step lies 0.26 ± 0.05 V from that of the stack with no layer, for an unknown cause. So the zero of these shifts is unsure by about that much, and those from the blank were mostly more negative than the measured ones.", "threshold_shift_of_all_cells_V": {"mean": -0.585, "standard_error": 0.078, "cells": 127, "mean_from_the_stack_with_no_layer": -0.326}, "r2SCAN": {"vacuum_step_hafnia_less_silica_eV": 0.604, "slab_gap_eV": 2.591, "highest_filled_state_shares": {"Si": 0.0, "O": 0.93, "Hf": 0.06, "Ca": 0.0, "V": 0.0}, "lowest_empty_state_shares": {"Si": 0.01, "O": 0.28, "Hf": 0.02, "Ca": 0.02, "V": 0.67}, "threshold_shift_V": -2.205, "largest_force_left_eV_per_angstrom": 2.29, "dopants": {"Ca": {"effective_coordination_number": 4.86, "oxygen_bond_angstrom": 2.34, "share_of_its_oxygens_on_Si": 0.35, "share_of_its_oxygens_on_Hf": 0.57}, "V": {"effective_coordination_number": 3.77, "oxygen_bond_angstrom": 1.713, "share_of_its_oxygens_on_Si": 0.12, "share_of_its_oxygens_on_Hf": 0.38}}, "Si_O_Si_bridges": 44, "oxygens_on_one_Si": 8, "O_O_bonds": 0}, "structure_from_the_learned_potentials": {"cell_angstrom": [10.5, 10.5, 29.0], "elements": "Si Si Si Si O Si O O O O O O O O Si O Si O O O O Si Si O Si O Si Si O Si O Si O O Si O O Si Si O Si O O O Si O Si O O O O O O O O Si O O O Si O O O O O O Si O O O Si O O O O Hf Hf Hf O O Hf O Hf O Hf O O Hf O O Hf Hf O O Hf Hf O O Hf Hf O O O O Hf O O Hf O Hf O O Hf O O O O O O O Hf O O O O Hf Hf O O O O O Hf Hf O O O O O O O O Hf Hf O O Ca V O O O O Ca O O O Ca Ca O Ca V Ca O", "tags": "1011010101001010100110011001000000101001000111001101111100101101010111101222222221111221111221211111112211122121212122121112112122111222121222221111111111111111111", "positions_angstrom": [[5.478, 9.541, 12.641], [0.029, 0.477, 6.272], [4.519, 1.082, 10.891], [1.535, 1.016, 9.983], [0.359, 4.674, 5.633], [0.431, 3.597, 11.346], [9.82, 3.483, 7.655], [2.893, 0.927, 10.932], [0.684, 6.24, 7.842], [8.569, 0.275, 12.312], [0.181, 1.954, 5.62], [3.672, 9.9, 7.924], [10.476, 7.118, 10.302], [10.15, 7.222, 5.644], [4.658, 3.846, 9.569], [7.643, 7.976, 5.722], [10.41, 5.924, 9.204], [6.54, 6.491, 7.52], [8.519, 3.264, 5.352], [5.074, 10.436, 9.9], [1.333, 8.519, 12.145], [5.299, 6.483, 8.531], [2.772, 0.63, 7.322], [4.212, 7.852, 19.694], [8.187, 9.541, 11.418], [7.267, 3.893, 7.574], [9.726, 9.904, 8.793], [3.0, 4.933, 11.866], [4.418, 3.445, 8.023], [9.18, 8.419, 6.148], [9.658, 9.838, 5.472], [4.358, 3.107, 6.453], [4.987, 6.878, 5.441], [2.139, 1.494, 8.551], [10.172, 6.496, 14.618], [1.559, 10.446, 6.48], [4.068, 8.722, 12.419], [0.732, 6.16, 6.212], [6.57, 6.749, 5.931], [5.256, 7.957, 9.169], [3.713, 6.039, 6.104], [9.44, 8.628, 7.767], [3.912, 6.239, 7.708], [5.159, 2.522, 10.429], [4.25, 9.213, 9.245], [2.768, 6.51, 11.583], [8.556, 4.02, 8.529], [9.779, 0.637, 7.716], [5.208, 0.663, 12.317], [10.397, 6.352, 12.915], [2.232, 6.563, 5.711], [0.635, 2.122, 10.713], [5.552, 5.246, 9.595], [6.645, 9.025, 11.616], [8.206, 3.423, 9.975], [0.027, 7.587, 11.873], [7.074, 5.351, 5.281], [8.817, 5.601, 8.852], [9.623, 3.628, 12.278], [9.993, 3.36, 6.043], [0.391, 4.645, 10.081], [3.354, 4.271, 10.418], [3.708, 4.437, 5.756], [0.601, 10.181, 9.694], [3.584, 1.677, 6.364], [1.682, 4.092, 12.29], [7.146, 3.866, 5.949], [4.109, 4.906, 13.044], [2.973, 8.675, 10.081], [8.501, 9.781, 9.838], [2.823, 8.121, 11.587], [5.812, 2.971, 5.719], [2.611, 0.434, 17.854], [0.711, 6.71, 23.666], [7.714, 6.71, 23.659], [4.214, 0.091, 22.189], [5.963, 2.756, 23.289], [7.713, 0.093, 22.19], [5.963, 4.226, 21.896], [9.465, 6.755, 21.703], [9.462, 2.755, 23.296], [2.313, 5.586, 17.712], [5.984, 4.354, 19.572], [0.688, 0.848, 19.985], [3.845, 9.227, 18.428], [5.964, 6.754, 21.703], [9.464, 4.226, 21.905], [6.067, 8.406, 15.892], [10.426, 8.02, 15.01], [2.214, 2.924, 18.068], [7.957, 9.443, 18.195], [7.714, 5.341, 22.186], [7.709, 3.903, 23.716], [0.759, 5.788, 20.025], [0.714, 5.343, 22.192], [0.728, 4.334, 17.524], [8.701, 5.834, 14.842], [7.337, 7.523, 17.219], [7.746, 1.703, 16.4], [2.519, 1.607, 19.523], [0.587, 2.808, 16.193], [3.101, 1.908, 15.551], [2.46, 1.507, 21.706], [2.462, 9.479, 21.905], [9.327, 1.82, 19.61], [2.078, 8.177, 18.389], [9.25, 8.297, 19.107], [0.711, 0.093, 22.192], [5.965, 1.503, 21.706], [7.719, 5.536, 16.654], [2.459, 6.757, 21.708], [5.599, 3.724, 15.025], [4.213, 5.342, 22.187], [4.628, 2.737, 19.368], [4.215, 6.708, 23.662], [8.931, 0.837, 17.826], [9.462, 9.478, 21.9], [4.214, 3.901, 23.714], [7.354, 2.725, 19.601], [5.964, 9.475, 21.899], [5.965, 1.169, 19.351], [7.756, 0.166, 20.0], [7.702, 5.466, 20.056], [0.712, 1.461, 23.667], [8.298, 3.608, 16.479], [9.411, 6.443, 19.57], [2.463, 2.755, 23.292], [6.034, 6.391, 15.028], [7.712, 9.152, 23.717], [0.71, 9.153, 23.717], [4.216, 8.453, 16.534], [4.106, 0.259, 19.985], [2.692, 6.569, 19.501], [2.462, 8.006, 23.293], [4.214, 9.15, 23.716], [0.713, 3.903, 23.719], [10.22, 3.407, 19.0], [7.713, 1.46, 23.666], [4.223, 5.26, 20.084], [4.212, 1.459, 23.661], [2.463, 4.228, 21.903], [9.462, 1.506, 21.709], [5.963, 8.004, 23.289], [9.462, 8.004, 23.289], [8.384, 1.73, 14.527], [0.708, 5.511, 15.406], [7.694, 2.25, 12.312], [1.8, 1.435, 16.417], [6.834, 4.56, 12.852], [6.069, 4.847, 17.679], [5.95, 9.726, 18.33], [9.095, 8.316, 12.039], [4.34, 3.288, 17.002], [9.505, 5.714, 17.674], [7.64, 9.881, 16.154], [5.954, 9.311, 14.124], [8.264, 5.267, 11.316], [9.756, 3.588, 14.601], [6.002, 1.686, 17.329], [9.455, 10.086, 14.489], [5.642, 4.974, 13.991], [1.896, 7.486, 16.32], [0.963, 0.265, 15.573]]}, "structure_after_r2SCAN": {"cell_angstrom": [10.5, 10.5, 29.0], "elements": "Si Si Si Si O Si O O O O O O O O Si O Si O O O O Si Si O Si O Si Si O Si O Si O O Si O O Si Si O Si O O O Si O Si O O O O O O O O Si O O O Si O O O O O O Si O O O Si O O O O Hf Hf Hf O O Hf O Hf O Hf O O Hf O O Hf Hf O O Hf Hf O O Hf Hf O O O O Hf O O Hf O Hf O O Hf O O O O O O O Hf O O O O Hf Hf O O O O O Hf Hf O O O O O O O O Hf Hf O O Ca V O O O O Ca O O O Ca Ca O Ca V Ca O", "tags": "1011010101001010100110011001000000101001000111001101111100101101010111101222222221111221111221211111112211122121212122121112112122111222121222221111111111111111111", "positions_angstrom": [[5.434, 9.676, 12.711], [0.029, 0.477, 6.272], [4.452, 1.136, 10.9], [1.504, 1.04, 9.978], [0.359, 4.674, 5.633], [0.426, 3.633, 11.31], [9.82, 3.483, 7.655], [2.831, 0.949, 10.952], [0.684, 6.24, 7.842], [8.604, 0.27, 12.318], [0.181, 1.954, 5.62], [3.672, 9.9, 7.924], [10.508, 7.144, 10.256], [10.15, 7.222, 5.644], [4.597, 3.897, 9.554], [7.643, 7.976, 5.722], [10.414, 5.939, 9.197], [6.54, 6.491, 7.52], [8.519, 3.264, 5.352], [5.02, 10.491, 9.908], [1.302, 8.592, 12.083], [5.299, 6.483, 8.531], [2.772, 0.63, 7.322], [3.827, 8.585, 19.71], [8.142, 9.569, 11.406], [7.267, 3.893, 7.574], [9.726, 9.904, 8.793], [2.969, 4.968, 11.808], [4.418, 3.445, 8.023], [9.18, 8.419, 6.148], [9.658, 9.838, 5.472], [4.358, 3.107, 6.453], [4.987, 6.878, 5.441], [2.139, 1.494, 8.551], [9.967, 6.86, 14.546], [1.559, 10.446, 6.48], [4.029, 8.848, 12.45], [0.732, 6.16, 6.212], [6.57, 6.749, 5.931], [5.276, 7.975, 9.153], [3.713, 6.039, 6.104], [9.44, 8.628, 7.767], [3.912, 6.239, 7.708], [5.058, 2.587, 10.436], [4.256, 9.227, 9.253], [2.782, 6.567, 11.674], [8.556, 4.02, 8.529], [9.779, 0.637, 7.716], [5.169, 0.778, 12.314], [10.352, 6.466, 12.902], [2.232, 6.563, 5.711], [0.594, 2.152, 10.671], [5.541, 5.259, 9.594], [6.583, 9.117, 11.678], [8.233, 3.434, 9.98], [0.006, 7.66, 11.821], [7.074, 5.351, 5.281], [8.817, 5.601, 8.852], [9.631, 3.733, 12.228], [9.993, 3.36, 6.043], [0.433, 4.677, 10.05], [3.277, 4.395, 10.303], [3.708, 4.437, 5.756], [0.591, 10.191, 9.689], [3.584, 1.677, 6.364], [1.683, 4.108, 12.244], [7.146, 3.866, 5.949], [4.122, 4.747, 12.892], [2.987, 8.656, 10.077], [8.469, 9.86, 9.816], [2.815, 8.182, 11.615], [5.812, 2.971, 5.719], [2.285, 1.108, 17.789], [0.382, 7.447, 23.575], [7.385, 7.447, 23.568], [3.885, 0.828, 22.098], [5.634, 3.492, 23.198], [7.384, 0.83, 22.099], [5.634, 4.963, 21.805], [9.137, 7.492, 21.612], [9.134, 3.492, 23.205], [1.996, 6.289, 17.623], [5.679, 5.068, 19.479], [0.358, 1.559, 19.892], [3.481, 9.891, 18.389], [5.636, 7.491, 21.612], [9.135, 4.963, 21.814], [5.747, 9.255, 16.114], [10.198, 8.41, 14.778], [1.973, 3.649, 18.019], [7.724, 10.226, 18.218], [7.385, 6.078, 22.095], [7.38, 4.64, 23.625], [0.434, 6.471, 19.935], [0.385, 6.08, 22.101], [0.464, 4.981, 17.403], [8.44, 6.312, 14.672], [6.942, 8.026, 16.977], [7.428, 2.258, 16.176], [2.18, 2.316, 19.445], [0.287, 3.28, 16.195], [2.84, 2.578, 15.464], [2.131, 2.243, 21.616], [2.133, 10.216, 21.814], [9.019, 2.598, 19.523], [1.727, 8.865, 18.33], [9.006, 8.973, 18.905], [0.382, 0.83, 22.101], [5.636, 2.24, 21.615], [7.438, 6.058, 16.498], [2.131, 7.494, 21.617], [5.611, 3.594, 14.92], [3.884, 6.079, 22.096], [4.353, 3.443, 19.252], [3.886, 7.445, 23.571], [8.648, 1.564, 17.792], [9.133, 10.214, 21.809], [3.885, 4.638, 23.624], [7.032, 3.432, 19.536], [5.635, 10.212, 21.808], [5.639, 1.888, 19.277], [7.429, 0.86, 19.916], [7.372, 6.189, 19.957], [0.384, 2.198, 23.576], [8.027, 4.141, 16.302], [9.102, 7.116, 19.434], [2.134, 3.492, 23.201], [5.807, 6.188, 14.871], [7.383, 9.889, 23.626], [0.381, 9.89, 23.626], [3.806, 9.089, 16.495], [3.803, 0.975, 19.886], [2.343, 7.26, 19.435], [2.133, 8.742, 23.202], [3.885, 9.887, 23.625], [0.384, 4.64, 23.628], [9.938, 4.135, 18.899], [7.384, 2.197, 23.575], [3.909, 5.971, 19.976], [3.884, 2.196, 23.57], [2.134, 4.965, 21.812], [9.134, 2.243, 21.618], [5.635, 8.741, 23.198], [9.133, 8.741, 23.198], [8.3, 2.11, 14.39], [0.44, 5.925, 15.451], [7.813, 2.286, 12.091], [1.548, 1.986, 16.304], [6.888, 4.611, 12.713], [5.788, 5.414, 17.558], [5.654, 10.258, 18.136], [9.005, 8.259, 11.854], [4.119, 3.851, 16.911], [9.168, 6.313, 17.559], [7.456, 10.571, 16.157], [5.831, 9.575, 14.232], [8.32, 5.404, 11.336], [9.544, 4.007, 14.524], [5.746, 2.249, 17.281], [9.322, 10.537, 14.537], [5.646, 4.845, 13.825], [1.609, 8.162, 16.267], [0.823, 0.725, 15.461]]}, "run_times": ["melt and quench of 2 cells with the learned potential PET-MAD, 64 runs (163 atoms): 2,409 to 5,309 s each on 4 vCPUs (AMD EPYC, Intel Xeon).", "r²SCAN relaxation, 127 runs (163 atoms): 123 to 1,104 s each on 16 vCPUs (AMD EPYC, Intel Xeon).", "HSE06 single point, 4 runs (163 atoms): 705 to 958 s each on 16 vCPUs (AMD EPYC, Intel Xeon)."]}